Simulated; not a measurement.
{"series": "The ions of NiX2, in the gas", "what_changes": "the ligand X", "about": "These values are gathered from the members' own records, and the series may have further members that aren't given here. A pair of members is compared in the methods that have both. The methods disagree on it if two put it in opposite orders, each by more than any stated margin, and it's otherwise too close to tell if one is within that margin. Signs are counted likewise. A percentage is null where the mean size is within the margin. Agreement between methods doesn't show that they're right.", "quantities": [{"quantity": "the vertical ionisation energy, in eV", "methods_and_checks": ["Single points in PySCF, in a triple-zeta basis with diffuse functions (quadruple zeta for CCSD(T)), on ωB97X-D3(BJ) structures, with a shared spin–orbit shift and, unless the value is vertical, zero-point energy. A member may never have been made. The check that follows covers only the members that are marked as within it. On 24 measured vertical ionisation energies of transition metals' compounds (d⁰ and d¹⁰ halides and oxides, metallocenes and two carbonyls), ωB97M-V is off by a mean of 0.22 eV (2.3%), which passes the limit of 5% that was set beforehand, as do its trends."], "members": [{"member": "NiCp2 (X = Cp)", "note": "It's within the check. ωB97M-V's vertical ionisation energy is 0.42 eV (6%) above the measured value that our check had for this molecule. Either may be at fault. In the reference determinant of B2GP-PLYP-D3(BJ), NiCp2⁺ at the neutral's structure is a mixture of spins (⟨S²⟩ is 1.41, against 0.75 for a pure doublet), which makes B2GP-PLYP-D3(BJ) less sure.", "ωB97M-V": 6.92, "PBE0-D3(BJ)": 6.77, "r²SCAN-D4": 6.45, "B2GP-PLYP-D3(BJ)": 6.96}, {"member": "Ni(MeCp)2 (X = MeCp, methylcyclopentadienyl)", "note": "It's within the check. In the reference determinant of B2GP-PLYP-D3(BJ), Ni(MeCp)2⁺ at the neutral's structure is a mixture of spins (⟨S²⟩ is 1.40, against 0.75 for a pure doublet), which makes B2GP-PLYP-D3(BJ) less sure.", "ωB97M-V": 6.63, "PBE0-D3(BJ)": 6.47, "r²SCAN-D4": 6.13, "B2GP-PLYP-D3(BJ)": 6.65}, {"member": "Ni(EtCp)2 (X = EtCp, ethylcyclopentadienyl)", "note": "It's within the check. In the reference determinant of B2GP-PLYP-D3(BJ), Ni(EtCp)2⁺ at the neutral's structure is a mixture of spins (⟨S²⟩ is 1.41, against 0.75 for a pure doublet), which makes B2GP-PLYP-D3(BJ) less sure.", "ωB97M-V": 6.6, "PBE0-D3(BJ)": 6.43, "r²SCAN-D4": 6.1, "B2GP-PLYP-D3(BJ)": 6.62}, {"member": "Ni(allyl)2 (X = allyl, allyl)", "note": "In the reference determinant of B2GP-PLYP-D3(BJ), Ni(allyl)2⁺ at the neutral's structure is a mixture of spins (⟨S²⟩ is 0.95, against 0.75 for a pure doublet), which makes B2GP-PLYP-D3(BJ) less sure.", "ωB97M-V": 7.34, "PBE0-D3(BJ)": 7.24, "r²SCAN-D4": 7.47, "B2GP-PLYP-D3(BJ)": 8.01, "CCSD(T)": 7.68}, {"member": "NiH2 (X = H)", "note": "The methods disagree on the spin of NiH2: the singlet is lower in B2GP-PLYP-D3(BJ), by up to 0.54 eV. The relaxed NiH2 is taken as the triplet in every method. In ωB97M-V, NiH2⁺ at the neutral's structure is a mixture of spins (⟨S²⟩ is 1.18, against 0.75 for a pure doublet), and no energy is corrected for that.", "ωB97M-V": 9.94, "PBE0-D3(BJ)": 9.8, "r²SCAN-D4": 9.8, "B2GP-PLYP-D3(BJ)": 9.84, "CCSD(T)": 9.74}, {"member": "NiMe2 (X = Me)", "note": "The methods disagree on the spin of NiMe2: the singlet is lower in r²SCAN-D4 and B2GP-PLYP-D3(BJ), by up to 0.52 eV. The relaxed NiMe2 is taken as the triplet in every method. In ωB97M-V, NiMe2⁺ at the neutral's structure is a mixture of spins (⟨S²⟩ is 1.26, against 0.75 for a pure doublet), and no energy is corrected for that.", "ωB97M-V": 8.77, "PBE0-D3(BJ)": 8.57, "r²SCAN-D4": 8.47, "B2GP-PLYP-D3(BJ)": 8.71, "CCSD(T)": 8.67}, {"member": "NiF2 (X = F)", "ωB97M-V": 12.5, "PBE0-D3(BJ)": 12.18, "r²SCAN-D4": 11.78, "B2GP-PLYP-D3(BJ)": 12.56, "CCSD(T)": 12.51}, {"member": "NiCl2 (X = Cl)", "ωB97M-V": 11.49, "PBE0-D3(BJ)": 11.06, "r²SCAN-D4": 10.76, "B2GP-PLYP-D3(BJ)": 11.4, "CCSD(T)": 11.46}, {"member": "NiBr2 (X = Br)", "ωB97M-V": 10.72, "PBE0-D3(BJ)": 10.36, "r²SCAN-D4": 10.13, "B2GP-PLYP-D3(BJ)": 10.65, "CCSD(T)": 10.73}, {"member": "NiI2 (X = I)", "ωB97M-V": 9.43, "PBE0-D3(BJ)": 9.29, "r²SCAN-D4": 9.12, "B2GP-PLYP-D3(BJ)": 8.86, "CCSD(T)": 9.56}, {"member": "Ni(NH2)2 (X = NH2, amido)", "note": "In ωB97M-V, Ni(NH2)2⁺ at the neutral's structure is a mixture of spins (⟨S²⟩ is 1.53, against 0.75 for a pure doublet), and no energy is corrected for that.", "ωB97M-V": 8.38, "PBE0-D3(BJ)": 8.22, "r²SCAN-D4": 8.05, "B2GP-PLYP-D3(BJ)": 8.63, "CCSD(T)": 8.37}, {"member": "Ni(NMe2)2 (X = NMe2, dimethylamido)", "note": "The methods disagree on the spin of Ni(NMe2)2: the singlet is lower in r²SCAN-D4, by up to 0.10 eV. The relaxed Ni(NMe2)2 is taken as the triplet in every method. In ωB97M-V, Ni(NMe2)2⁺ at the neutral's structure is a mixture of spins (⟨S²⟩ is 1.59, against 0.75 for a pure doublet), and no energy is corrected for that.", "ωB97M-V": 6.87, "PBE0-D3(BJ)": 6.72, "r²SCAN-D4": 6.56, "B2GP-PLYP-D3(BJ)": 6.29, "CCSD(T)": 6.84}, {"member": "Ni(OH)2 (X = OH, hydroxo)", "note": "In B2GP-PLYP-D3(BJ), Ni(OH)2⁺ at the neutral's structure slid away from the electronic state that it started in.", "ωB97M-V": 10.58, "PBE0-D3(BJ)": 10.25, "r²SCAN-D4": 9.98, "B2GP-PLYP-D3(BJ)": 10.9, "CCSD(T)": 10.71}, {"member": "Ni(OMe)2 (X = OMe, methoxo)", "note": "In ωB97M-V, Ni(OMe)2⁺ at the neutral's structure is a mixture of spins (⟨S²⟩ is 1.47, against 0.75 for a pure doublet), and no energy is corrected for that.", "ωB97M-V": 9.43, "PBE0-D3(BJ)": 9.21, "r²SCAN-D4": 8.74, "B2GP-PLYP-D3(BJ)": 9.73, "CCSD(T)": 9.48}, {"member": "Ni(O2CH)2 (X = O2CH, formato)", "note": "In B2GP-PLYP-D3(BJ), Ni(O2CH)2⁺ at the neutral's structure slid away from the electronic state that it started in. The singlet of Ni(O2CH)2 lies too close to its triplet to be sure of its spin. Its own record has more doubts.", "ωB97M-V": 10.87, "PBE0-D3(BJ)": 10.57, "r²SCAN-D4": 10.07, "B2GP-PLYP-D3(BJ)": 11.38, "CCSD(T)": 11.1}, {"member": "Ni(OAc)2 (X = OAc, acetato)", "note": "The methods disagree on the spin of Ni(OAc)2: the singlet is lower in r²SCAN-D4, by up to 0.06 eV. The relaxed Ni(OAc)2 is taken as the triplet in every method. In B2GP-PLYP-D3(BJ), Ni(OAc)2⁺ at the neutral's structure slid away from the electronic state that it started in. Its own record has more doubts.", "ωB97M-V": 10.15, "PBE0-D3(BJ)": 9.82, "r²SCAN-D4": 9.31, "B2GP-PLYP-D3(BJ)": 10.62}, {"member": "Ni(acac)2 (X = acac, acetylacetonato)", "note": "The methods disagree on the spin of Ni(acac)2: the triplet is lower in B2GP-PLYP-D3(BJ), by up to 0.16 eV. The relaxed Ni(acac)2 is taken as the singlet in every method. ωB97M-V lies 0.31 eV outside the other functionals' range for this value, so the main value is unsure. In smaller compounds of transition metals where it did so, CCSD(T) usually lay towards the others. Its own record has more doubts.", "ωB97M-V": 8.03, "PBE0-D3(BJ)": 7.62, "r²SCAN-D4": 7.04, "B2GP-PLYP-D3(BJ)": 7.72}, {"member": "Ni(Me-amd)2 (X = Me-amd, N,N'-dimethylacetamidinato)", "note": "ωB97M-V lies 0.32 eV outside the other functionals' range for this value, so the main value is unsure. In smaller compounds of transition metals where it did so, CCSD(T) usually lay towards the others.", "ωB97M-V": 6.73, "PBE0-D3(BJ)": 6.39, "r²SCAN-D4": 6.03, "B2GP-PLYP-D3(BJ)": 6.41}, {"member": "Ni(dmae)2 (X = dmae, 2-dimethylaminoethoxo)", "note": "In the reference determinant of B2GP-PLYP-D3(BJ), Ni(dmae)2⁺ at the neutral's structure is a mixture of spins (⟨S²⟩ is 1.04, against 0.75 for a pure doublet), which makes B2GP-PLYP-D3(BJ) less sure.", "ωB97M-V": 6.72, "PBE0-D3(BJ)": 6.36, "r²SCAN-D4": 5.93, "B2GP-PLYP-D3(BJ)": 6.7}, {"member": "Ni(dmap)2 (X = dmap, 1-dimethylamino-2-propoxo)", "note": "In the reference determinant of B2GP-PLYP-D3(BJ), Ni(dmap)2⁺ at the neutral's structure is a mixture of spins (⟨S²⟩ is 1.03, against 0.75 for a pure doublet), which makes B2GP-PLYP-D3(BJ) less sure.", "ωB97M-V": 6.66, "PBE0-D3(BJ)": 6.3, "r²SCAN-D4": 5.86, "B2GP-PLYP-D3(BJ)": 6.62}, {"member": "Ni(dmamp)2 (X = dmamp, 1-dimethylamino-2-methyl-2-propoxo)", "note": "In the reference determinant of B2GP-PLYP-D3(BJ), Ni(dmamp)2⁺ at the neutral's structure is a mixture of spins (⟨S²⟩ is 1.04, against 0.75 for a pure doublet), which makes B2GP-PLYP-D3(BJ) less sure.", "ωB97M-V": 6.7, "PBE0-D3(BJ)": 6.33, "r²SCAN-D4": 5.91, "B2GP-PLYP-D3(BJ)": 6.65}], "agreement": {"margin": 0.05, "all methods": {"on_each_member's_sign": {"agree": 21, "disagree": 0}, "on_each_pair's_order": {"agree": 182, "disagree": 22, "too_close_to_tell": 6}}, "PBE0-D3(BJ) against ωB97M-V": {"on_each_member's_sign": {"agree": 21, "disagree": 0}, "on_each_pair's_order": {"agree": 194, "disagree": 6, "too_close_to_tell": 10}, "mean_difference": -0.262, "mean_absolute_difference_as_percent_of_the_mean_size": 3.0, "mean_absolute_difference_in_changes_between_members_as_percent_of_their_mean_size": 5.6}, "r²SCAN-D4 against ωB97M-V": {"on_each_member's_sign": {"agree": 21, "disagree": 0}, "on_each_pair's_order": {"agree": 192, "disagree": 10, "too_close_to_tell": 8}, "mean_difference": -0.56, "mean_absolute_difference_as_percent_of_the_mean_size": 6.6, "mean_absolute_difference_in_changes_between_members_as_percent_of_their_mean_size": 14.1}, "B2GP-PLYP-D3(BJ) against ωB97M-V": {"on_each_member's_sign": {"agree": 21, "disagree": 0}, "on_each_pair's_order": {"agree": 185, "disagree": 11, "too_close_to_tell": 14}, "mean_difference": 0.0214, "mean_absolute_difference_as_percent_of_the_mean_size": 2.7, "mean_absolute_difference_in_changes_between_members_as_percent_of_their_mean_size": 16.6}, "CCSD(T) against ωB97M-V": {"on_each_member's_sign": {"agree": 12, "disagree": 0}, "on_each_pair's_order": {"agree": 64, "disagree": 0, "too_close_to_tell": 2}, "mean_difference": 0.0442, "mean_absolute_difference_as_percent_of_the_mean_size": 1.1, "mean_absolute_difference_in_changes_between_members_as_percent_of_their_mean_size": 8.4}}}, {"quantity": "the adiabatic ionisation energy, in eV", "methods_and_checks": ["Single points in PySCF, in a triple-zeta basis with diffuse functions (quadruple zeta for CCSD(T)), on ωB97X-D3(BJ) structures, with a shared spin–orbit shift and, unless the value is vertical, zero-point energy. A member may never have been made. Each ion has the lowest form that any start reached. Other isomers weren't searched for, and may lie lower. The check that follows covers only the members that are marked as within it. On 23 measured adiabatic ionisation energies of transition metals' compounds (small oxides, carbonyls, Cp compounds and three monofluorides), ωB97M-V is off by a mean of 0.22 eV (2.9%), which passes the limit of 5% that was set beforehand, as do its trends."], "members": [{"member": "NiCp2 (X = Cp)", "note": "It's within the check. ωB97M-V's adiabatic ionisation energy is 0.36 eV (6%) above the measured value that our check had for this molecule. Either may be at fault. In the reference determinant of B2GP-PLYP-D3(BJ), NiCp2⁺ is a mixture of spins (⟨S²⟩ is 1.25, against 0.75 for a pure doublet), which makes B2GP-PLYP-D3(BJ) less sure. Its own record has more doubts.", "ωB97M-V": 6.59, "PBE0-D3(BJ)": 6.47, "r²SCAN-D4": 6.15, "B2GP-PLYP-D3(BJ)": 6.5}, {"member": "Ni(MeCp)2 (X = MeCp, methylcyclopentadienyl)", "note": "It's within the check. In the reference determinant of B2GP-PLYP-D3(BJ), Ni(MeCp)2⁺ is a mixture of spins (⟨S²⟩ is 1.24, against 0.75 for a pure doublet), which makes B2GP-PLYP-D3(BJ) less sure.", "ωB97M-V": 6.29, "PBE0-D3(BJ)": 6.15, "r²SCAN-D4": 5.82, "B2GP-PLYP-D3(BJ)": 6.15}, {"member": "Ni(EtCp)2 (X = EtCp, ethylcyclopentadienyl)", "note": "It's within the check. In the reference determinant of B2GP-PLYP-D3(BJ), Ni(EtCp)2⁺ is a mixture of spins (⟨S²⟩ is 1.24, against 0.75 for a pure doublet), which makes B2GP-PLYP-D3(BJ) less sure.", "ωB97M-V": 6.24, "PBE0-D3(BJ)": 6.1, "r²SCAN-D4": 5.76, "B2GP-PLYP-D3(BJ)": 6.1}, {"member": "Ni(allyl)2 (X = allyl, allyl)", "note": "The double hybrid lies 0.62 eV outside the other functionals' range for this value. Either side may be wrong, as where one determinant describes a species badly. In the reference determinant of B2GP-PLYP-D3(BJ), Ni(allyl)2⁺ is a mixture of spins (⟨S²⟩ is 0.93, against 0.75 for a pure doublet), which makes B2GP-PLYP-D3(BJ) less sure.", "ωB97M-V": 7.31, "PBE0-D3(BJ)": 7.25, "r²SCAN-D4": 7.29, "B2GP-PLYP-D3(BJ)": 7.93, "CCSD(T)": 7.62}, {"member": "NiH2 (X = H)", "note": "NiH2⁺ has 1 new H–H contact at a bonding distance (0.78 Å). So this value isn't comparable with an intact ion's. The methods disagree on the spin of NiH2: the singlet is lower in B2GP-PLYP-D3(BJ), by up to 0.54 eV. The relaxed NiH2 is taken as the triplet in every method.", "ωB97M-V": 7.26, "PBE0-D3(BJ)": 7.37, "r²SCAN-D4": 7.93, "B2GP-PLYP-D3(BJ)": 6.69, "CCSD(T)": 7.19}, {"member": "NiMe2 (X = Me)", "note": "The methods disagree on the spin of NiMe2: the singlet is lower in r²SCAN-D4 and B2GP-PLYP-D3(BJ), by up to 0.52 eV. The relaxed NiMe2 is taken as the triplet in every method. In the reference determinant of CCSD(T), NiMe2⁺ is a mixture of spins (⟨S²⟩ is 0.96, against 0.75 for a pure doublet), which makes CCSD(T) and B2GP-PLYP-D3(BJ) less sure.", "ωB97M-V": 7.7, "PBE0-D3(BJ)": 7.61, "r²SCAN-D4": 7.55, "B2GP-PLYP-D3(BJ)": 7.7, "CCSD(T)": 7.49}, {"member": "NiF2 (X = F)", "ωB97M-V": 12.28, "PBE0-D3(BJ)": 11.97, "r²SCAN-D4": 11.67, "B2GP-PLYP-D3(BJ)": 12.34, "CCSD(T)": 12.28}, {"member": "NiCl2 (X = Cl)", "note": "The methods disagree on the spin of NiCl2⁺: in CCSD(T) the quartet, at the neutral's structure, is 0.12 eV below the relaxed doublet that is given, in electronic energy. The methods disagree on the spin of NiCl2⁺: the quartet is lower in PBE0-D3(BJ) and r²SCAN-D4, by up to 0.57 eV. The relaxed NiCl2⁺ is taken as the doublet in every method. In PBE0-D3(BJ), r²SCAN-D4 and CCSD(T) the adiabatic ionisation energy is above the vertical one, by up to 0.59 eV in electronic energy, which a method's own lowest structures and states couldn't give. These are single points on ωB97X-D3(BJ)'s, so at least one of the two values is poor there. Its own record has more doubts.", "ωB97M-V": 11.39, "PBE0-D3(BJ)": 11.26, "r²SCAN-D4": 11.34, "B2GP-PLYP-D3(BJ)": 11.43, "CCSD(T)": 11.57}, {"member": "NiBr2 (X = Br)", "note": "NiBr2⁺ has 1 new Br–Br contact at a bonding distance (2.74 Å). So this value isn't comparable with an intact ion's. The methods disagree on the spin of NiBr2⁺: the quartet is lower in r²SCAN-D4, by up to 0.31 eV. The relaxed NiBr2⁺ is taken as the doublet in every method. In r²SCAN-D4 the adiabatic ionisation energy is above the vertical one, by up to 0.42 eV in electronic energy, which a method's own lowest structures and states couldn't give. These are single points on ωB97X-D3(BJ)'s, so at least one of the two values is poor there. Its own record has more doubts.", "ωB97M-V": 10.57, "PBE0-D3(BJ)": 10.46, "r²SCAN-D4": 10.58, "B2GP-PLYP-D3(BJ)": 10.65, "CCSD(T)": 10.74}, {"member": "NiI2 (X = I)", "note": "NiI2⁺ has 1 new I–I contact at a bonding distance (2.66 Å). So this value isn't comparable with an intact ion's. With the spin–orbit shift, which the relaxation lacks, the relaxed NiI2⁺ is 0.05 eV higher than at the neutral's structure, so it may not be the lowest form. In r²SCAN-D4 the adiabatic ionisation energy is above the vertical one, by up to 0.71 eV in electronic energy, which a method's own lowest structures and states couldn't give. These are single points on ωB97X-D3(BJ)'s, so at least one of the two values is poor there.", "ωB97M-V": 9.48, "PBE0-D3(BJ)": 9.6, "r²SCAN-D4": 10.09, "B2GP-PLYP-D3(BJ)": 9.02, "CCSD(T)": 9.44}, {"member": "Ni(NH2)2 (X = NH2, amido)", "note": "The methods disagree on the spin of Ni(NH2)2⁺: the quartet is lower in B2GP-PLYP-D3(BJ), by up to 0.61 eV. The relaxed Ni(NH2)2⁺ is taken as the doublet in every method. In ωB97M-V, Ni(NH2)2⁺ is a mixture of spins (⟨S²⟩ is 1.59, against 0.75 for a pure doublet), and no energy is corrected for that.", "ωB97M-V": 8.35, "PBE0-D3(BJ)": 8.2, "r²SCAN-D4": 8.07, "B2GP-PLYP-D3(BJ)": 8.53, "CCSD(T)": 8.37}, {"member": "Ni(NMe2)2 (X = NMe2, dimethylamido)", "note": "The methods disagree on the spin of Ni(NMe2)2: the singlet is lower in r²SCAN-D4, by up to 0.10 eV. The relaxed Ni(NMe2)2 is taken as the triplet in every method. The quartet of Ni(NMe2)2⁺ lies too close to its doublet to be sure of its spin. Its own record has more doubts.", "ωB97M-V": 6.76, "PBE0-D3(BJ)": 6.64, "r²SCAN-D4": 6.53, "B2GP-PLYP-D3(BJ)": 6.21, "CCSD(T)": 6.78}, {"member": "Ni(OH)2 (X = OH, hydroxo)", "ωB97M-V": 10.25, "PBE0-D3(BJ)": 9.98, "r²SCAN-D4": 9.71, "B2GP-PLYP-D3(BJ)": 10.73, "CCSD(T)": 10.38}, {"member": "Ni(OMe)2 (X = OMe, methoxo)", "note": "The methods disagree on the spin of Ni(OMe)2⁺: the doublet is lower in B2GP-PLYP-D3(BJ), by up to 0.07 eV. The relaxed Ni(OMe)2⁺ is taken as the quartet in every method.", "ωB97M-V": 9.17, "PBE0-D3(BJ)": 8.89, "r²SCAN-D4": 8.58, "B2GP-PLYP-D3(BJ)": 9.45, "CCSD(T)": 9.33}, {"member": "Ni(O2CH)2 (X = O2CH, formato)", "note": "The singlet of Ni(O2CH)2 lies too close to its triplet to be sure of its spin. Its own record has more doubts.", "ωB97M-V": 9.89, "PBE0-D3(BJ)": 9.67, "r²SCAN-D4": 9.12, "B2GP-PLYP-D3(BJ)": 9.9, "CCSD(T)": 9.77}, {"member": "Ni(OAc)2 (X = OAc, acetato)", "note": "The methods disagree on the spin of Ni(OAc)2: the singlet is lower in r²SCAN-D4, by up to 0.06 eV. The relaxed Ni(OAc)2 is taken as the triplet in every method. Its own record has more doubts.", "ωB97M-V": 9.06, "PBE0-D3(BJ)": 8.81, "r²SCAN-D4": 8.24, "B2GP-PLYP-D3(BJ)": 9.05}, {"member": "Ni(acac)2 (X = acac, acetylacetonato)", "note": "The methods disagree on the spin of Ni(acac)2: the triplet is lower in B2GP-PLYP-D3(BJ), by up to 0.16 eV. The relaxed Ni(acac)2 is taken as the singlet in every method. The methods disagree on the spin of Ni(acac)2⁺: the quartet is lower in B2GP-PLYP-D3(BJ), by up to 0.14 eV. The relaxed Ni(acac)2⁺ is taken as the doublet in every method. Its own record has more doubts.", "ωB97M-V": 7.85, "PBE0-D3(BJ)": 7.66, "r²SCAN-D4": 7.21, "B2GP-PLYP-D3(BJ)": 7.92}, {"member": "Ni(Me-amd)2 (X = Me-amd, N,N'-dimethylacetamidinato)", "note": "In B2GP-PLYP-D3(BJ) the adiabatic ionisation energy is above the vertical one, by up to 0.37 eV in electronic energy, which a method's own lowest structures and states couldn't give. These are single points on ωB97X-D3(BJ)'s, so at least one of the two values is poor there. In the reference determinant of B2GP-PLYP-D3(BJ), Ni(Me-amd)2⁺ is a mixture of spins (⟨S²⟩ is 1.00, against 0.75 for a pure doublet), which makes B2GP-PLYP-D3(BJ) less sure. Its own record has more doubts.", "ωB97M-V": 6.51, "PBE0-D3(BJ)": 6.16, "r²SCAN-D4": 5.79, "B2GP-PLYP-D3(BJ)": 6.8}, {"member": "Ni(dmae)2 (X = dmae, 2-dimethylaminoethoxo)", "ωB97M-V": 6.46, "PBE0-D3(BJ)": 6.14, "r²SCAN-D4": 5.73, "B2GP-PLYP-D3(BJ)": 6.31}, {"member": "Ni(dmap)2 (X = dmap, 1-dimethylamino-2-propoxo)", "ωB97M-V": 6.4, "PBE0-D3(BJ)": 6.07, "r²SCAN-D4": 5.67, "B2GP-PLYP-D3(BJ)": 6.24}, {"member": "Ni(dmamp)2 (X = dmamp, 1-dimethylamino-2-methyl-2-propoxo)", "ωB97M-V": 6.38, "PBE0-D3(BJ)": 6.03, "r²SCAN-D4": 5.64, "B2GP-PLYP-D3(BJ)": 6.2}], "agreement": {"margin": 0.05, "all methods": {"on_each_member's_sign": {"agree": 21, "disagree": 0}, "on_each_pair's_order": {"agree": 181, "disagree": 20, "too_close_to_tell": 9}}, "PBE0-D3(BJ) against ωB97M-V": {"on_each_member's_sign": {"agree": 21, "disagree": 0}, "on_each_pair's_order": {"agree": 198, "disagree": 3, "too_close_to_tell": 9}, "mean_difference": -0.176, "mean_absolute_difference_as_percent_of_the_mean_size": 2.4, "mean_absolute_difference_in_changes_between_members_as_percent_of_their_mean_size": 7.1}, "r²SCAN-D4 against ωB97M-V": {"on_each_member's_sign": {"agree": 21, "disagree": 0}, "on_each_pair's_order": {"agree": 192, "disagree": 11, "too_close_to_tell": 7}, "mean_difference": -0.368, "mean_absolute_difference_as_percent_of_the_mean_size": 6.0, "mean_absolute_difference_in_changes_between_members_as_percent_of_their_mean_size": 21.7}, "B2GP-PLYP-D3(BJ) against ωB97M-V": {"on_each_member's_sign": {"agree": 21, "disagree": 0}, "on_each_pair's_order": {"agree": 193, "disagree": 8, "too_close_to_tell": 9}, "mean_difference": -0.0162, "mean_absolute_difference_as_percent_of_the_mean_size": 2.6, "mean_absolute_difference_in_changes_between_members_as_percent_of_their_mean_size": 15.9}, "CCSD(T) against ωB97M-V": {"on_each_member's_sign": {"agree": 12, "disagree": 0}, "on_each_pair's_order": {"agree": 64, "disagree": 1, "too_close_to_tell": 1}, "mean_difference": 0.0458, "mean_absolute_difference_as_percent_of_the_mean_size": 1.3, "mean_absolute_difference_in_changes_between_members_as_percent_of_their_mean_size": 8.3}}}, {"quantity": "the adiabatic electron affinity, in eV", "methods_and_checks": ["Single points in PySCF, in a triple-zeta basis with diffuse functions (quadruple zeta for CCSD(T)), on ωB97X-D3(BJ) structures, with a shared spin–orbit shift and, unless the value is vertical, zero-point energy. A member may never have been made. Each ion has the lowest form that any start reached. Other isomers weren't searched for, and may lie lower. The check that follows covers only the members that are marked as within it. On 36 measured adiabatic electron affinities of transition metals' compounds (mostly oxides and carbonyls, with only two halides), ωB97M-V is off by a mean of 0.20 eV (9.8%), which passes the limit of 12% that was set beforehand, as do its trends."], "members": [{"member": "NiCp2 (X = Cp)", "note": "NiCp2⁻ has 2 stretched or broken Ni–C bonds (2.83, 2.84 Å). So this value isn't comparable with an intact ion's.", "ωB97M-V": 0.64, "PBE0-D3(BJ)": 0.58, "r²SCAN-D4": 0.46, "B2GP-PLYP-D3(BJ)": 1.23}, {"member": "Ni(MeCp)2 (X = MeCp, methylcyclopentadienyl)", "ωB97M-V": 0.58, "PBE0-D3(BJ)": 0.51, "r²SCAN-D4": 0.43, "B2GP-PLYP-D3(BJ)": 1.15}, {"member": "Ni(EtCp)2 (X = EtCp, ethylcyclopentadienyl)", "note": "Ni(EtCp)2⁻ has 2 stretched or broken Ni–C bonds (2.85, 2.92 Å). So this value isn't comparable with an intact ion's.", "ωB97M-V": 0.62, "PBE0-D3(BJ)": 0.57, "r²SCAN-D4": 0.45, "B2GP-PLYP-D3(BJ)": 1.21}, {"member": "Ni(allyl)2 (X = allyl, allyl)", "ωB97M-V": 0.05, "PBE0-D3(BJ)": 0.01, "r²SCAN-D4": -0.06, "B2GP-PLYP-D3(BJ)": -0.43, "CCSD(T)": -0.18}, {"member": "NiH2 (X = H)", "note": "The methods disagree on the spin of NiH2: the singlet is lower in B2GP-PLYP-D3(BJ), by up to 0.54 eV. The relaxed NiH2 is taken as the triplet in every method. In B2GP-PLYP-D3(BJ) the adiabatic affinity is above the vertical detachment energy, by up to 0.15 eV in electronic energy, which a method's own lowest structures and states couldn't give. These are single points on ωB97X-D3(BJ)'s, so at least one of the two values is poor there.", "ωB97M-V": 1.81, "PBE0-D3(BJ)": 1.7, "r²SCAN-D4": 1.66, "B2GP-PLYP-D3(BJ)": 2.33, "CCSD(T)": 1.87}, {"member": "NiMe2 (X = Me)", "note": "The methods disagree on the spin of NiMe2: the singlet is lower in r²SCAN-D4 and B2GP-PLYP-D3(BJ), by up to 0.52 eV. The relaxed NiMe2 is taken as the triplet in every method. In the reference determinant of B2GP-PLYP-D3(BJ), NiMe2⁻ is a mixture of spins (⟨S²⟩ is 1.05, against 0.75 for a pure doublet), which makes B2GP-PLYP-D3(BJ) less sure.", "ωB97M-V": 1.61, "PBE0-D3(BJ)": 1.47, "r²SCAN-D4": 1.42, "B2GP-PLYP-D3(BJ)": 1.79, "CCSD(T)": 1.77}, {"member": "NiF2 (X = F)", "note": "In the reference determinant of B2GP-PLYP-D3(BJ), NiF2⁻ is a mixture of spins (⟨S²⟩ is 1.19, against 0.75 for a pure doublet), which makes B2GP-PLYP-D3(BJ) less sure.", "ωB97M-V": 2.22, "PBE0-D3(BJ)": 2.14, "r²SCAN-D4": 2.08, "B2GP-PLYP-D3(BJ)": 2.16, "CCSD(T)": 2.22}, {"member": "NiCl2 (X = Cl)", "ωB97M-V": 2.96, "PBE0-D3(BJ)": 2.83, "r²SCAN-D4": 2.64, "B2GP-PLYP-D3(BJ)": 3.43, "CCSD(T)": 3.05}, {"member": "NiBr2 (X = Br)", "ωB97M-V": 3.14, "PBE0-D3(BJ)": 2.94, "r²SCAN-D4": 2.69, "B2GP-PLYP-D3(BJ)": 3.59, "CCSD(T)": 3.17}, {"member": "NiI2 (X = I)", "ωB97M-V": 3.43, "PBE0-D3(BJ)": 3.19, "r²SCAN-D4": 2.87, "B2GP-PLYP-D3(BJ)": 3.88, "CCSD(T)": 3.42}, {"member": "Ni(NH2)2 (X = NH2, amido)", "note": "In the reference determinant of B2GP-PLYP-D3(BJ), Ni(NH2)2⁻ is a mixture of spins (⟨S²⟩ is 1.30, against 0.75 for a pure doublet), which makes B2GP-PLYP-D3(BJ) less sure. Ni(NH2)2⁻ keeps 2 imaginary modes, of up to 131i cm⁻¹, which pushing the atoms that way didn't remove.", "ωB97M-V": 1.23, "PBE0-D3(BJ)": 1.1, "r²SCAN-D4": 1.12, "B2GP-PLYP-D3(BJ)": 1.05, "CCSD(T)": 1.45}, {"member": "Ni(NMe2)2 (X = NMe2, dimethylamido)", "note": "The methods disagree on the spin of Ni(NMe2)2: the singlet is lower in r²SCAN-D4, by up to 0.10 eV. The relaxed Ni(NMe2)2 is taken as the triplet in every method.", "ωB97M-V": 1.38, "PBE0-D3(BJ)": 1.22, "r²SCAN-D4": 1.2, "B2GP-PLYP-D3(BJ)": 1.88, "CCSD(T)": 1.53}, {"member": "Ni(OH)2 (X = OH, hydroxo)", "note": "In the reference determinant of B2GP-PLYP-D3(BJ), Ni(OH)2⁻ is a mixture of spins (⟨S²⟩ is 1.22, against 0.75 for a pure doublet), which makes B2GP-PLYP-D3(BJ) less sure.", "ωB97M-V": 1.62, "PBE0-D3(BJ)": 1.53, "r²SCAN-D4": 1.54, "B2GP-PLYP-D3(BJ)": 1.58, "CCSD(T)": 1.76}, {"member": "Ni(OMe)2 (X = OMe, methoxo)", "note": "In the reference determinant of B2GP-PLYP-D3(BJ), Ni(OMe)2⁻ is a mixture of spins (⟨S²⟩ is 1.02, against 0.75 for a pure doublet), which makes B2GP-PLYP-D3(BJ) less sure.", "ωB97M-V": 1.55, "PBE0-D3(BJ)": 1.41, "r²SCAN-D4": 1.32, "B2GP-PLYP-D3(BJ)": 1.78, "CCSD(T)": 1.6}, {"member": "Ni(O2CH)2 (X = O2CH, formato)", "note": "The singlet of Ni(O2CH)2 lies too close to its triplet to be sure of its spin. ", "ωB97M-V": 1.94, "PBE0-D3(BJ)": 1.84, "r²SCAN-D4": 1.75, "B2GP-PLYP-D3(BJ)": 2.34, "CCSD(T)": 2.03}, {"member": "Ni(OAc)2 (X = OAc, acetato)", "note": "The methods disagree on the spin of Ni(OAc)2: the singlet is lower in r²SCAN-D4, by up to 0.06 eV. The relaxed Ni(OAc)2 is taken as the triplet in every method. ", "ωB97M-V": 1.61, "PBE0-D3(BJ)": 1.5, "r²SCAN-D4": 1.41, "B2GP-PLYP-D3(BJ)": 2.02}, {"member": "Ni(acac)2 (X = acac, acetylacetonato)", "note": "The methods disagree on the spin of Ni(acac)2: the triplet is lower in B2GP-PLYP-D3(BJ), by up to 0.16 eV. The relaxed Ni(acac)2 is taken as the singlet in every method. The double hybrid lies 0.64 eV outside the other functionals' range for this value. Either side may be wrong, as where one determinant describes a species badly. Its own record has more doubts.", "ωB97M-V": 0.95, "PBE0-D3(BJ)": 0.91, "r²SCAN-D4": 0.81, "B2GP-PLYP-D3(BJ)": 1.59}, {"member": "Ni(Me-amd)2 (X = Me-amd, N,N'-dimethylacetamidinato)", "ωB97M-V": 0.26, "PBE0-D3(BJ)": 0.25, "r²SCAN-D4": 0.09, "B2GP-PLYP-D3(BJ)": 0.63}, {"member": "Ni(dmae)2 (X = dmae, 2-dimethylaminoethoxo)", "ωB97M-V": 0.11, "PBE0-D3(BJ)": 0.12, "r²SCAN-D4": -0.02, "B2GP-PLYP-D3(BJ)": 0.46}, {"member": "Ni(dmap)2 (X = dmap, 1-dimethylamino-2-propoxo)", "ωB97M-V": 0.16, "PBE0-D3(BJ)": 0.17, "r²SCAN-D4": 0.04, "B2GP-PLYP-D3(BJ)": 0.52}, {"member": "Ni(dmamp)2 (X = dmamp, 1-dimethylamino-2-methyl-2-propoxo)", "ωB97M-V": 0.19, "PBE0-D3(BJ)": 0.2, "r²SCAN-D4": 0.06, "B2GP-PLYP-D3(BJ)": 0.54}], "agreement": {"margin": 0.05, "all methods": {"on_each_member's_sign": {"agree": 18, "disagree": 0, "too_close_to_tell": 3}, "on_each_pair's_order": {"agree": 185, "disagree": 12, "too_close_to_tell": 13}}, "PBE0-D3(BJ) against ωB97M-V": {"on_each_member's_sign": {"agree": 20, "disagree": 0, "too_close_to_tell": 1}, "on_each_pair's_order": {"agree": 202, "disagree": 0, "too_close_to_tell": 8}, "mean_difference": -0.089, "mean_absolute_difference_as_percent_of_the_mean_size": 6.9, "mean_absolute_difference_in_changes_between_members_as_percent_of_their_mean_size": 6.8}, "r²SCAN-D4 against ωB97M-V": {"on_each_member's_sign": {"agree": 18, "disagree": 0, "too_close_to_tell": 3}, "on_each_pair's_order": {"agree": 198, "disagree": 0, "too_close_to_tell": 12}, "mean_difference": -0.195, "mean_absolute_difference_as_percent_of_the_mean_size": 14.6, "mean_absolute_difference_in_changes_between_members_as_percent_of_their_mean_size": 9.3}, "B2GP-PLYP-D3(BJ) against ωB97M-V": {"on_each_member's_sign": {"agree": 20, "disagree": 0, "too_close_to_tell": 1}, "on_each_pair's_order": {"agree": 190, "disagree": 10, "too_close_to_tell": 10}, "mean_difference": 0.318, "mean_absolute_difference_as_percent_of_the_mean_size": 29.2, "mean_absolute_difference_in_changes_between_members_as_percent_of_their_mean_size": 26.1}, "CCSD(T) against ωB97M-V": {"on_each_member's_sign": {"agree": 11, "disagree": 0, "too_close_to_tell": 1}, "on_each_pair's_order": {"agree": 65, "disagree": 0, "too_close_to_tell": 1}, "mean_difference": 0.0625, "mean_absolute_difference_as_percent_of_the_mean_size": 5.4, "mean_absolute_difference_in_changes_between_members_as_percent_of_their_mean_size": 11.8}}}, {"quantity": "the peak of the total cross section for ionisation by electrons, in Å²", "methods_and_checks": ["The binary-encounter-Bethe (BEB) model, on PySCF's Hartree–Fock orbitals with its threshold moved to DFT's ionisation energy, or on G₀W₀'s levels from ωB97X-D3(BJ). Both have core potentials beyond Ne. On 1 measured peak cross section of a transition metal's compound, BEB on Hartree–Fock's levels is off by 0.30 Å² (2.0%), but that is too few to judge."], "members": [{"member": "NiCp2 (X = Cp)", "BEB on Hartree–Fock's levels": 24.1, "BEB on G₀W₀'s levels": 28.0}, {"member": "Ni(MeCp)2 (X = MeCp, methylcyclopentadienyl)", "BEB on Hartree–Fock's levels": 29.0, "BEB on G₀W₀'s levels": 33.9}, {"member": "Ni(EtCp)2 (X = EtCp, ethylcyclopentadienyl)", "BEB on Hartree–Fock's levels": 34.0, "BEB on G₀W₀'s levels": 39.5}, {"member": "Ni(allyl)2 (X = allyl, allyl)", "BEB on Hartree–Fock's levels": 17.5, "BEB on G₀W₀'s levels": 21.3}, {"member": "NiH2 (X = H)", "note": "The methods disagree on the spin of NiH2: the singlet is lower in B2GP-PLYP-D3(BJ), by up to 0.54 eV. The relaxed NiH2 is taken as the triplet in every method.", "BEB on Hartree–Fock's levels": 4.13, "BEB on G₀W₀'s levels": 4.45}, {"member": "NiMe2 (X = Me)", "note": "The methods disagree on the spin of NiMe2: the singlet is lower in r²SCAN-D4 and B2GP-PLYP-D3(BJ), by up to 0.52 eV. The relaxed NiMe2 is taken as the triplet in every method.", "BEB on Hartree–Fock's levels": 9.32, "BEB on G₀W₀'s levels": 9.82}, {"member": "NiF2 (X = F)", "BEB on Hartree–Fock's levels": 4.67, "BEB on G₀W₀'s levels": 5.67}, {"member": "NiCl2 (X = Cl)", "BEB on Hartree–Fock's levels": 8.8, "BEB on G₀W₀'s levels": 9.49}, {"member": "NiBr2 (X = Br)", "BEB on Hartree–Fock's levels": 10.5, "BEB on G₀W₀'s levels": 11.2}, {"member": "NiI2 (X = I)", "BEB on Hartree–Fock's levels": 13.2, "BEB on G₀W₀'s levels": 13.6}, {"member": "Ni(NH2)2 (X = NH2, amido)", "BEB on Hartree–Fock's levels": 8.19, "BEB on G₀W₀'s levels": 9.78}, {"member": "Ni(NMe2)2 (X = NMe2, dimethylamido)", "note": "The methods disagree on the spin of Ni(NMe2)2: the singlet is lower in r²SCAN-D4, by up to 0.10 eV. The relaxed Ni(NMe2)2 is taken as the triplet in every method.", "BEB on Hartree–Fock's levels": 18.4, "BEB on G₀W₀'s levels": 21.4}, {"member": "Ni(OH)2 (X = OH, hydroxo)", "BEB on Hartree–Fock's levels": 6.48, "BEB on G₀W₀'s levels": 7.74}, {"member": "Ni(OMe)2 (X = OMe, methoxo)", "BEB on Hartree–Fock's levels": 11.3, "BEB on G₀W₀'s levels": 13.3}, {"member": "Ni(O2CH)2 (X = O2CH, formato)", "note": "The singlet of Ni(O2CH)2 lies too close to its triplet to be sure of its spin. ", "BEB on Hartree–Fock's levels": 10.9, "BEB on G₀W₀'s levels": 13.0}, {"member": "Ni(OAc)2 (X = OAc, acetato)", "note": "The methods disagree on the spin of Ni(OAc)2: the singlet is lower in r²SCAN-D4, by up to 0.06 eV. The relaxed Ni(OAc)2 is taken as the triplet in every method. ", "BEB on Hartree–Fock's levels": 15.6, "BEB on G₀W₀'s levels": 18.2}, {"member": "Ni(acac)2 (X = acac, acetylacetonato)", "note": "The methods disagree on the spin of Ni(acac)2: the triplet is lower in B2GP-PLYP-D3(BJ), by up to 0.16 eV. The relaxed Ni(acac)2 is taken as the singlet in every method. In ωB97M-V, Ni(acac)2 is a mixture of spins (⟨S²⟩ is 0.26, against 0.00 for a pure singlet), and no energy is corrected for that.", "BEB on Hartree–Fock's levels": 29.1, "BEB on G₀W₀'s levels": 35.5}, {"member": "Ni(Me-amd)2 (X = Me-amd, N,N'-dimethylacetamidinato)", "BEB on Hartree–Fock's levels": 30.2, "BEB on G₀W₀'s levels": 36.9}, {"member": "Ni(dmae)2 (X = dmae, 2-dimethylaminoethoxo)", "BEB on Hartree–Fock's levels": 29.6, "BEB on G₀W₀'s levels": 36.8}, {"member": "Ni(dmap)2 (X = dmap, 1-dimethylamino-2-propoxo)", "BEB on Hartree–Fock's levels": 34.6, "BEB on G₀W₀'s levels": 42.6}, {"member": "Ni(dmamp)2 (X = dmamp, 1-dimethylamino-2-methyl-2-propoxo)", "BEB on Hartree–Fock's levels": 39.5, "BEB on G₀W₀'s levels": 48.5}], "agreement": {"BEB on G₀W₀'s levels against BEB on Hartree–Fock's levels": {"on_each_member's_sign": {"agree": 21, "disagree": 0}, "on_each_pair's_order": {"agree": 209, "disagree": 1}, "mean_difference": 3.41, "mean_absolute_difference_as_percent_of_the_mean_size": 18.4, "mean_absolute_difference_in_changes_between_members_as_percent_of_their_mean_size": 24.7}}}, {"quantity": "the mean static electronic polarisability, in Å³", "methods_and_checks": ["ωB97M-V without its VV10 term, in PySCF, with all electrons in x2c-TZVPPall and diffuse functions. The polarisability is the electronic part alone, from the dipole in small static fields. The check that follows covers only the members that are marked as within it. On 16 measured polarisabilities (of hydrides, halides, three metallocenes and OsO4), ωB97M-V is off by a mean of 0.31 Å³ (3.6%), which passes the limit of 6% that was set beforehand, as do its trends."], "members": [{"member": "NiCp2 (X = Cp)", "ωB97M-V": 19.1}, {"member": "Ni(MeCp)2 (X = MeCp, methylcyclopentadienyl)", "ωB97M-V": 22.8}, {"member": "Ni(EtCp)2 (X = EtCp, ethylcyclopentadienyl)", "ωB97M-V": 26.2}, {"member": "Ni(allyl)2 (X = allyl, allyl)", "ωB97M-V": 14.8}, {"member": "NiH2 (X = H)", "note": "The methods disagree on the spin of NiH2: the singlet is lower in B2GP-PLYP-D3(BJ), by up to 0.54 eV. The relaxed NiH2 is taken as the triplet in every method.", "ωB97M-V": 4.92}, {"member": "NiMe2 (X = Me)", "note": "The methods disagree on the spin of NiMe2: the singlet is lower in r²SCAN-D4 and B2GP-PLYP-D3(BJ), by up to 0.52 eV. The relaxed NiMe2 is taken as the triplet in every method.", "ωB97M-V": 8.66}, {"member": "NiF2 (X = F)", "ωB97M-V": 3.47}, {"member": "NiCl2 (X = Cl)", "ωB97M-V": 8.27}, {"member": "NiBr2 (X = Br)", "ωB97M-V": 10.9}, {"member": "NiI2 (X = I)", "ωB97M-V": 15.7}, {"member": "Ni(NH2)2 (X = NH2, amido)", "ωB97M-V": 7.8}, {"member": "Ni(NMe2)2 (X = NMe2, dimethylamido)", "note": "The methods disagree on the spin of Ni(NMe2)2: the singlet is lower in r²SCAN-D4, by up to 0.10 eV. The relaxed Ni(NMe2)2 is taken as the triplet in every method.", "ωB97M-V": 17.6}, {"member": "Ni(OH)2 (X = OH, hydroxo)", "ωB97M-V": 5.28}, {"member": "Ni(OMe)2 (X = OMe, methoxo)", "ωB97M-V": 10.0}, {"member": "Ni(O2CH)2 (X = O2CH, formato)", "note": "The singlet of Ni(O2CH)2 lies too close to its triplet to be sure of its spin. ", "ωB97M-V": 8.45}, {"member": "Ni(OAc)2 (X = OAc, acetato)", "note": "The methods disagree on the spin of Ni(OAc)2: the singlet is lower in r²SCAN-D4, by up to 0.06 eV. The relaxed Ni(OAc)2 is taken as the triplet in every method. ", "ωB97M-V": 12.4}, {"member": "Ni(acac)2 (X = acac, acetylacetonato)", "note": "The methods disagree on the spin of Ni(acac)2: the triplet is lower in B2GP-PLYP-D3(BJ), by up to 0.16 eV. The relaxed Ni(acac)2 is taken as the singlet in every method. In ωB97M-V, Ni(acac)2 is a mixture of spins (⟨S²⟩ is 0.26, against 0.00 for a pure singlet), and no energy is corrected for that.", "ωB97M-V": 25.4}, {"member": "Ni(Me-amd)2 (X = Me-amd, N,N'-dimethylacetamidinato)", "ωB97M-V": 23.8}, {"member": "Ni(dmae)2 (X = dmae, 2-dimethylaminoethoxo)", "ωB97M-V": 21.9}, {"member": "Ni(dmap)2 (X = dmap, 1-dimethylamino-2-propoxo)", "ωB97M-V": 25.8}, {"member": "Ni(dmamp)2 (X = dmamp, 1-dimethylamino-2-methyl-2-propoxo)", "ωB97M-V": 29.0}]}]}